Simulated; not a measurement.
{"formula": "Na3Ni2OsO6", "space_group": "C2/m", "property": "altermagnetism and spin splitting", "method": {"name": "r²SCAN+U (U = 2.4 eV on Ni)", "program": "dft", "known_error": "Its classing of a given order agreed with a second analysis for all 137 antiferromagnets in our tests, so it is as sure as the calculated order and structure."}, "notes": ["These values belong to the calculated collinear order, which may well not be the real one, and another order would have others.", "The values leave out spin–orbit coupling.", "The remaining notes are on the crystal's structure and ground state.", "The magnetic orders were compared without spin–orbit coupling, which is strong on Os, and can change which is lowest.", "r²SCAN+U can choose the wrong magnetic order, or give one to a crystal that really has none."], "caution": "The crystal's structure or ground state is in some doubt; see the notes after the results.", "structure": {"cell": {"a": 5.292, "b": 9.161, "c": 5.538, "beta": 108.59}, "sites": [["Na", "2a", 0, 0, 0], ["Na", "4g", 0, 0.3269, 0], ["Ni", "4h", 0, 0.1663, 0.5], ["Os", "2d", 0, 0.5, 0.5], ["O", "4i", 0.2516, 0, 0.7031], ["O", "8j", 0.2262, 0.3415, 0.7032]], "relaxed_in": "r²SCAN+U (U = 2.4 eV on Ni)", "starting_structure": "a calculated one from the Open Quantum Materials Database"}, "values": {"is_altermagnet": false, "largest_spin_moment_within_a_sphere_μB": 1.66}, "ground_state": {"method": "r²SCAN+U", "program": "dft", "energy_above_hull_meV_per_atom": 0, "magnetic_order": "antiferromagnetic", "kind_of_order_is_decided_in_this_method": false}, "notes_on_the_results": {"notes": ["In the calculated order, spins are opposed in all of the Ni–Os pairs at 3.05 Å. The real crystal's pattern can be another.", "It isn't an altermagnet, since a translation takes one spin's atoms to the other's, which makes the two spins' bands the same at every k-point. None of the orders that were searched is one.", "The remaining notes are on the crystal's structure and ground state.", "The magnetic order is undecided, since the lowest states are too close to rank with confidence.", "The gap depends on the order: in r²SCAN+U and on the same k-points, another state, with a net moment of 1.0 μB per formula unit, has a gap that is 0.10 eV narrower.", "The crystal has moments on Os, which has no U, and in our tests on such compounds the gap in r²SCAN+U was typically a third of HSE06's."]}}